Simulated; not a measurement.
{"formula": "Y2PtSi3", "space_group": "P6/mmm", "property": "optical response and colour of a metal", "method": {"name": "r²SCAN", "program": "dft", "known_error": "In our tests on 21 metals, its reflectance near 633 nm missed the measured one by 4 percentage points in the median, but by 19 to 28 in copper, TiN and AuAl₂, and in an earlier test by 38 in VN."}, "notes": ["The spectrum is that of independent particles, without local fields or spin–orbit coupling. The free electrons' damping isn't calculated, but taken as 0.1 eV. The transitions between bands are smeared by 0.1 eV, and their lifetimes, which would smooth peaks and dips, are left out.", "A reflectance is a flat surface's at normal incidence, and the colour is that of its mirror reflection in daylight. They and ε are means over polarisations. The film is free-standing and has that mean ε, and the sunlight is AM1.5G. The sphere is far smaller than the wavelength, and a value for a range is a mean over photon energy.", "The lowest plasmon is taken as the first energy at which ε₁ rises through zero with an ε₂ under 2, or under 5 if that zero is sharp. The strongest peak of energy loss can lie far higher. Over 8 eV ε₁ often grazes zero, so the plasmon can be many eV wide, and another zero could have counted. Its energy hasn't been tested against measurement."], "caution": "The crystal's structure or ground state is in some doubt; see the notes after the results.", "structure": {"cell": {"a": 8.099, "c": 4.12}, "sites": [["Y", "1a", 0, 0, 0], ["Y", "3f", 0.5, 0, 0], ["Pt", "2d", "1/3", "2/3", 0.5], ["Si", "6m", 0.166, 0.332, 0.5]], "relaxed_in": "r²SCAN", "starting_structure": "a calculated one from the Materials Cloud three-dimensional crystals database, as copied in the data set Massive Atomic Diversity"}, "values": {"unscreened_plasma_energy_of_free_electrons_eV": 3.37, "least_unscreened_plasma_energy_over_polarisations_eV": 3.24, "polarisation_of_plasmon_and_onset": "along c", "lowest_plasmon_eV": 15.58, "interband_onset_eV": null, "reflectance_percent": {"450 nm": 46, "550 nm": 50, "633 nm": 52, "650 nm": 52}, "permittivity_at_633_nm": {"ε1": 10, "ε2": 23}, "interband_ε2": {"0.5 eV": 22, "0.75 eV": 12, "1 eV": 13, "1.25 eV": 15, "1.5 eV": 18, "2 eV": 24, "3 eV": 15, "5 eV": 7.8}, "colour_CIELAB": {"L*": 76, "a*": 0, "b*": 4, "C*": 4}, "sunlight_absorbed_by_an_opaque_piece_percent": 51, "daylight_through_a_10_nm_film_percent": 22, "width_of_hyperbolic_range_eV": 0.0, "absorption_of_a_small_sphere_in_water_um2_per_um3": {"400 to 700 nm": 13, "700 to 1350 nm": 4.9}, "mean_interband_ε2_from_800_to_2500_nm": 15}, "ground_state": {"method": "r²SCAN", "program": "dft", "energy_above_hull_meV_per_atom": 0, "magnetic_order": "none"}, "notes_on_the_results": {"notes": ["The free electrons' plasma energy is 3.37 eV (3.2 across c and 3.6 along c). The plasmon is given for light polarised along c, where the crystal conducts best. That polarisation's ε₁ first rises through zero at 1.06 eV, but with an ε₂ of 12 that is too damped to count as a plasmon. The lowest zero that is sharp, or has little loss, is the plasmon at 15.58 eV.", "Up to 8 eV, the mean ε₂ of the transitions between bands has a local peak of 24 at 2.0 eV. For light polarised along c, the ε₂ of the transitions between bands is already over 1 at 0.3 eV, the lowest energy that is looked at, so no onset is given. A clear window, in which it stays under 1 just above the plasmon, is looked for only where the plasmon lies under 5 eV.", "At 633 nm, depending on the polarisation, it reflects 55% across c and 45% along c, a contrast of 10 points.", "The absorption of a small sphere of it in water has no strong, clear peak between 0.5 and 5 eV, but rises to 65 μm² per μm³ by 5 eV. The sphere's plasmon needs ε₁ near −3.5 and a small ε₂.", "From 5.36 eV to 6.85 eV, ε₁ is negative for one polarisation and positive for another, and that is the widest of several such stretches. But to count as hyperbolic it has to be larger in size than ε₂ in both, and no such range is 0.05 eV wide. Within that stretch it comes nearest at 5.92 eV, where ε is −3.1 + 7.8i across c and 2.0 + 6.3i along c.", "The remaining notes are on the crystal's structure and ground state.", "The crystal's relaxation began in space group P6_3/mmc with 24 atoms in the primitive cell, and ended within 0.03 Å of the higher symmetry of space group P6/mmm.", "Learned potentials relaxed some other structures of this formula and put them higher, and DFT didn't calculate them, so one may still be lower."]}, "run_times": {"this_property": ["r²SCAN single point with independent-particle optics (12 atoms, 297 k-points, 98 empty bands): 16 min on 4 vCPUs (AMD EPYC)."]}}